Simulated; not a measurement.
{"formula": "InRh5S8", "space_group": "F-43m", "property": "relaxed structure and formation energy", "method": {"name": "r²SCAN", "program": "dft", "known_error": "On compounds other than oxides and halides in our tests, it missed measured formation enthalpies by 0.06 eV per atom and volumes by 1.6% on average. Its competing phases and elements may have used any of our builds. Put on one zero, their energies agreed within 0.13 meV per atom in nine of ten, but about one magnetic run in fifty ended in another state."}, "notes": ["A learned potential took the relaxation's first steps, and DFT finished it. No distortion of lower symmetry was looked for, except any that an order of spins or orbitals brings, so the crystal may be unstable against one.", "The hull is built from a list of measured and predicted phases of these elements, in the same method. Most of those were relaxed by a learned potential and then loosely by DFT, which in a few left the potential's cell as it was.", "In our tests the cohesive energies of 22 transition metals missed by 0.4 eV per atom on average, and a compound carries its elements' errors in proportion.", "A label such as Rh1 counts that element's sites, in the structure's order.", "Our list of phases has no other structure of this formula, so none was compared.", "The calculation leaves out spin–orbit coupling, which is strong on Rh, and can change or remove the moments, and with them the order and any gap.", "r²SCAN can give a metal moments that are too large, or that the real one lacks, and can choose the wrong order."], "caution": "Some of these results are doubtful; see the notes after them.", "structure": {"cell": {"a": 10.049}, "sites": [["In", "4a", 0, 0, 0], ["Rh", "4c", 0.25, 0.25, 0.25], ["Rh", "16e", 0.6226, 0.6226, 0.6226], ["S", "16e", 0.3865, 0.3865, 0.3865], ["S", "16e", 0.8586, 0.8586, 0.8586]], "relaxed_in": "r²SCAN", "before_relaxation": {"source": "a calculated one from the Alexandria database", "space_group": "F-43m", "cell": {"a": 10.093}, "sites": [["In", "4a", 0, 0, 0], ["Rh", "4c", 0.25, 0.25, 0.25], ["Rh", "16e", 0.6223, 0.6223, 0.6223], ["S", "16e", 0.3853, 0.3853, 0.3853], ["S", "16e", 0.8578, 0.8578, 0.8578]]}}, "values": {"formation_energy_eV_per_atom": -0.587, "energy_above_hull_meV_per_atom": 57, "cohesive_energy_eV_per_atom": 4.39, "band_gap_eV": 0.0, "states_at_fermi_level_per_eV_per_atom": 0.11, "unenhanced_sommerfeld_coefficient_mJ_per_K2_per_mol_of_atoms": 0.26, "density_g_per_cm3": 5.8, "volume_Å3_per_atom": 18.12, "magnetic_order": "ferromagnetic", "kind_of_order_is_decided_in_this_method": true, "net_moment_μB_per_formula_unit": 2.0, "dimensions_of_bonding": 3, "is_polar": false, "nearest_neighbours_Å": {"Rh–S": 2.38, "In–S": 2.46}, "neighbours": {"In": "4 S at 2.46 Å [InS₄ tetrahedron]", "Rh1": "4 S at 2.38 Å [RhS₄ tetrahedron]", "Rh2": "6 S (3 at 2.38 and 3 at 2.39 Å) [RhS₆ octahedron, angles 81 to 97°]", "S1": "4 Rh at 2.38 Å", "S2": "3 Rh at 2.39 Å and 1 In at 2.46 Å"}, "shortest_distances_of_other_pairs_Å": {"Rh–Rh": 3.48}, "lowest_mixture_of_other_formulas": [{"formula": "Rh3S4", "space_group": "C2/m", "share_of_atoms": 0.817, "formation_energy_eV_per_atom": -0.619, "structure_is_from": "the Materials Project"}, {"formula": "In2S3", "space_group": "I4_1/amd", "share_of_atoms": 0.167, "formation_energy_eV_per_atom": -0.767, "structure_is_from": "the Materials Project"}, {"formula": "Rh3In2S2", "space_group": "R-3m", "share_of_atoms": 0.017, "formation_energy_eV_per_atom": -0.621, "structure_is_from": "the Materials Project"}], "energy_above_that_mixture_meV_per_atom": 57}, "notes_on_the_results": {"notes": ["The states at the Fermi level are averaged over about 0.1 eV. Its bands overlap so little that this average may be what gives it most of them, so they and the Sommerfeld coefficient are only rough.", "Through its 4 S, In shares corners with 12 Rh. Through its 4 S, Rh1 shares corners with 12 Rh (Rh–S–Rh 122°). Through its 6 S, Rh2 shares edges with 6 Rh, and corners with 3 In and 3 Rh (Rh–S–Rh 122°).", "The formation energy is relative to tetragonal In, fcc Rh and orthorhombic S₈.", "A distortion to a lower symmetry strains the crystal by up to 1.9% and shifts atoms by up to 0.08 Å, which is averaged out in the structure that is given.", "It has no gap, as the valence and conduction bands overlap, by at least 0.04 eV.", "Its bands, in r²SCAN, touch or overlap only slightly, and that functional can close a real gap."]}, "run_times": {"relaxation_and_ground_state": ["The learned potential PET-MAD, first guess at the structure, which DFT may not use (14 atoms): 10 s on 4 vCPUs (AMD EPYC).", "r²SCAN single point, 10 runs (14 atoms): from 9 s (4×4×4 k-mesh, spin-polarised, light settings) to 23 s (7×7×7 k-mesh, spin-polarised) on 4 vCPUs (AMD EPYC), summing to 2.4 min.", "r²SCAN single point, 21 runs (spin-polarised): from 15 s (14 atoms, 8×8×8 k-mesh) to 2.0 min (28 atoms, 216 k-points) on 16 vCPUs (AMD EPYC), summing to 16 min.", "r²SCAN relaxation, 8 runs (spin-polarised): from 15 s (14 atoms, 6×6×6 k-mesh, 5 steps) to 3.8 min (56 atoms, 25 k-points, 11 steps) on 16 vCPUs (AMD EPYC), summing to 10 min.", "r²SCAN single point with band energies, 5 runs (14 atoms, 432 k-points, spin-polarised): from 45 s (bands at 53 k-points) to 84 s (bands at 258 k-points) on 16 vCPUs (AMD EPYC), summing to 4.8 min.", "Together these used 8.4 vCPU-hours."]}}